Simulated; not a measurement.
{"formula": "Sm(IO3)3", "space_group": "P2_1/c", "property": "point defect", "of": {"defect": "N on O's site", "site": ["O", "4e", 0.3627, 0.6641, 0.0466]}, "method": {"name": "HSE06 supercell at one k-point, with the atoms held where r²SCAN left them after a search in PBEsol, and corrected for its size", "program": "VASP 6.6.1, with our DFT code for the band gap and the permittivities, and pydefect 0.10.1 for the correction"}, "notes": ["Only the nearest neighbours are listed, so longer bonds may be left out.", "The remaining notes are on the crystal's structure and ground state.", "Sm is calculated as trivalent, with its 4f electrons held in the core, so their moment and levels are left out. Its PAW file is pslibrary's, regenerated with an added f projector that was set by agreement with VASP.", "Sm's empty 4f level may really lie below the conduction band, and narrow the gap.", "The gap in r²SCAN is usually too narrow, unless a real 4f level lies inside it.", "The ground state's values with spin–orbit coupling are our DFT code's without it, plus the changes that VASP finds in r²SCAN, since our DFT code can't add it with our PAW files that hold 4f electrons in the core."], "caution": "Some of these results are doubtful; see the notes after them.", "values": {"host_band_gap_eV": 4.99, "stable_charges": null, "transition_levels": [{"charges": "+3/+2", "above_valence_band_eV": 0.22, "below_conduction_band_eV": 4.77}, {"charges": "+2/0", "above_valence_band_eV": null, "below_conduction_band_eV": null}, {"charges": "0/-1", "above_valence_band_eV": 2.93, "below_conduction_band_eV": 2.06}]}, "structure": {"cell": {"a": 7.205, "b": 8.596, "c": 13.499, "beta": 99.6}, "sites": [["Sm", "4e", 0.1736, 0.2433, 0.1444], ["I", "4e", 0.1692, 0.7061, 0.112], ["I", "4e", 0.2681, 0.0223, 0.8904], ["I", "4e", 0.3282, 0.544, 0.8578], ["O", "4e", 0.0224, 0.5232, 0.3873], ["O", "4e", 0.0283, 0.1691, 0.4864], ["O", "4e", 0.1478, 0.6919, 0.825], ["O", "4e", 0.1586, 0.5274, 0.1824], ["O", "4e", 0.233, 0.2086, 0.8256], ["O", "4e", 0.3207, 0.0792, 0.0205], ["O", "4e", 0.338, 0.0285, 0.2327], ["O", "4e", 0.3627, 0.6641, 0.0466], ["O", "4e", 0.4745, 0.1727, 0.6354]], "relaxed_in": "r²SCAN", "starting_structure": "a calculated one from the Materials Project"}, "ground_state": {"method": "r²SCAN", "program": "our DFT code", "energy_above_hull_meV_per_atom": 6, "magnetic_order_without_4f_moments": "none"}, "notes_on_the_results": {"notes": ["Charges from +3 to −1 were calculated, in a supercell of 104 atoms whose images lie 11.2 Å apart. There, at one mean-value k-point, away from Γ, VASP relaxed 18 defect structures with PBEsol, and then, with r²SCAN, the best at each charge that the defect held. A relaxation stops, often at its first step in the second functional, once it is predicted to gain under 4 meV more in the first or 8 meV in the second, and that gain is counted. One that runs out of steps may have up to 50 meV left. The size correction (after Kumagai and Oba) uses a static permittivity of 7.9 to 9.7 by axis. Of three sites it is on the one that is lowest at a charge of −1, by 0.11 and 0.43 eV in PBEsol. Its other charges were started only there, and on another site its levels may differ. Of the nine sites that O has, only three were calculated.", "VASP then ran HSE06 on six of the defect's structures and on the perfect cell, with the atoms held. Those are the states that were stable in r²SCAN or might become so, and the hybrid hasn't tested any other charge. The valence-band top is the perfect cell's highest level, moved by r²SCAN's step from its k-point to the true top, and the gap of 5.0 eV is HSE06's by our DFT code. These values leave out spin–orbit coupling, which narrows the ground state's gap by 0.04 eV. The 4f electrons of Sm are held in the core, so any band edge, level or trapping that they would bring is left out.", "The study in r²SCAN has these doubts. The closed shell at a charge of +1 came out unstable beside a stable open one, from whose structure it wasn't started. So a lower form or spin of it may have been missed, and its energy and levels aren't settled. The hybrid ran only on its structures, so a level beside a charge of +1 isn't settled here either.", "As the Fermi level rises through the gap, the defect's charge seems to go from +3 to +2, then 0, then −1. (+3/+2) lies 0.22 eV above the valence-band top and 4.77 eV below the conduction-band bottom. (+2/0) isn't settled, and came out 1.74 eV above the valence-band top and 3.25 eV below the conduction-band bottom. It takes more than one electron at once (negative U), and there the charge +1 lies 1.39 eV higher. (0/−1) lies 2.93 eV above the valence-band top and 2.06 eV below the conduction-band bottom.", "Counting from the valence-band top, the study from r²SCAN's energies, in the same gap, has (+3/+2) at 0.30 eV; (+2/0) at 1.73 eV; (0/−1) at 2.76 eV. Not all of that study's levels are settled.", "At a charge of −1, it has 1 I at 1.84 Å, where O had 1 I at 1.81 Å, and lies 0.3 Å off the site. At a charge of 0, with one unpaired electron and 89% of the atoms' spin on one N and one O, it has 1 O at 1.25 Å, where O had 1 I at 1.81 Å (of which 1 I is now 2.24 Å away), and lies 1.5 Å off the site, and one I atom has moved 1.3 Å off its site. At a charge of +2, with one unpaired electron and 90% of the atoms' spin on one N and one O, it has 1 O at 1.21 Å, where O had 1 I at 1.81 Å (of which 1 I is now 2.28 Å away), and lies 1.7 Å off the site, and one I atom has moved 1.2 Å off its site. At a charge of +3, it has 1 O at 1.16 Å, where O had 1 I at 1.81 Å (of which 1 I is now 2.65 Å away), and lies 0.3 Å off the site, and one O atom has moved 1.5 Å towards the defect's site.", "At a charge of +2, HSE06 leaves a force of 2.1 eV/Å, net of any in the perfect cell, on an atom, so that state might gain up to some tenths of an eV by relaxing.", "That near the valence-band top, and at so high a charge, (+3/+2) may not lie in the gap at all, given the error of the correction for the cell's size.", "In the study in r²SCAN, the last hole at a charge of +3 is bound hardly more deeply, if at all, than one that traps itself in the perfect crystal, which gains 0.79 eV with its self-interaction avoided. So it may belong or pass to the host, and that charge may not be stable. HSE06 often makes so wide a gap too narrow, by a few tenths of an eV or, in the widest, by over 2 eV, so levels may lie further from one edge or both than is given, and one just inside the true gap may be missed.", "The remaining notes are on the crystal's structure and ground state.", "The crystal lies 6 meV per atom above another structure of this formula, one built by analogy with a form of PrI₃O₉, in space group P2_1/c too but with its atoms arranged differently."], "on_the_method": {"known_error": "Only two deep acceptors' levels were checked, which were 0.06 and 0.13 eV deeper than measured."}}, "run_times": {"this_property": ["Our DFT code, r²SCAN single point (52 atoms, 18 k-points): 10 s on 16 vCPUs (AMD EPYC).", "Our DFT code, HSE06 single point with band energies (52 atoms, 8 k-points, bands at 1 k-point): 6.9 min on 32 vCPUs (Intel Xeon).", "Our DFT code, r²SCAN single point with band energies (52 atoms, 24 k-points, bands at 4 k-points): 12 s on 16 vCPUs (AMD EPYC).", "Our DFT code, r²SCAN DFPT Γ-point phonons, permittivity and Born charges with their ground state (52 atoms, 18 k-points): 83 min on 16 vCPUs (AMD EPYC).", "pydefect, finite-size charge corrections, 30 runs: 1 to 3 s each on 4 vCPUs, summing to 63 s.", "Its runs, timed or not, include those on the perfect crystal, and the semilocal search for the defect's structures."]}}